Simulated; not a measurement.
{"formula": "YMnInS3", "space_group": "Cmcm", "property": "altermagnetism and spin splitting", "method": {"name": "r²SCAN", "program": "dft", "known_error": "Its classing of a given order agreed with a second analysis for all 137 antiferromagnets in our tests, so it is as sure as the calculated order and structure."}, "notes": ["In the calculated order, spins are opposed in all of the Mn–Mn pairs at 3.99 Å and in none at 5.50 Å. The real crystal's pattern can be another.", "The remaining notes are on the crystal's structure and ground state.", "r²SCAN can choose the wrong magnetic order, or give one to a crystal that really has none."], "caution": "The crystal's structure or ground state is in some doubt; see the notes after the results.", "structure": {"cell": {"a": 3.989, "b": 13.892, "c": 10.71}, "sites": [["Y", "4a", 0, 0, 0], ["Mn", "4c", 0, 0.4548, 0.25], ["In", "4c", 0, 0.7417, 0.25], ["S", "4c", 0, 0.0553, 0.25], ["S", "8f", 0, 0.3723, 0.0588]], "relaxed_in": "r²SCAN", "starting_structure": "a calculated one from the Open Quantum Materials Database"}, "values": {"is_altermagnet": false, "largest_spin_moment_within_a_sphere_μB": 3.98}, "ground_state": {"method": "r²SCAN", "program": "dft", "energy_above_hull_meV_per_atom": 96, "magnetic_order": "antiferromagnetic"}, "notes_on_the_results": {"notes": ["It isn't an altermagnet, since a translation takes one spin's atoms to the other's, which makes the two spins' bands the same at every k-point. None of the orders that were searched is one.", "The remaining notes are on the crystal's structure and ground state.", "Without a U, the gap in r²SCAN of a compound with moments on an open d shell can be several times too narrow."]}}